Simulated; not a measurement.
{"formula": "VNiZn2", "space_group": "P4/mmm", "property": "plasma frequency and Fermi velocity", "method": {"name": "r²SCAN", "program": "The DFT code and BoltzTraP2 26.3.1", "known_error": "In our tests on 28 metals, its plasma frequencies missed the measured ones by 13% in the median and were mostly too high, most of all in the magnets Fe and FeSn, at 1.7 and 2.6 times the measured."}, "notes": ["BoltzTraP2 interpolated the bands from 525 irreducible k-points. The sums over the Fermi surface are at 300 K, without spin–orbit coupling. The plasma frequency is Drude's, unscreened. All electrons are taken to have one mean free path λ, which isn't calculated. Correlations that make electrons heavier are left out.", "These are the figures of the magnetic order that is given, and can change much with that order."], "caution": "The crystal's structure or ground state is in some doubt; see the notes after the results.", "values": {"plasma_frequency_eV": 3.12, "rms_fermi_velocity_1e5_m_per_s": 4.58, "resistivity_times_mean_free_path_1e-16_ohm_m2": 24.7, "lowest_plasma_frequency_eV": 2.63, "highest_plasma_frequency_eV": 3.33, "resistivity_times_mean_free_path_along_best_axis_1e-16_ohm_m2": 20.9, "resistivity_times_mean_free_path_along_worst_axis_1e-16_ohm_m2": 38.5}, "structure": {"cell": {"a": 2.656, "c": 7.259}, "sites": [["V", "1a", 0, 0, 0], ["Ni", "1b", 0, 0, 0.5], ["Zn", "2h", 0.5, 0.5, 0.274]], "relaxed_in": "r²SCAN", "starting_structure": "a calculated one from the Alexandria database"}, "ground_state": {"method": "r²SCAN", "program": "dft", "energy_above_hull_meV_per_atom": 23, "magnetic_order": "antiferromagnetic"}, "notes_on_the_results": {"notes": ["The plasma frequency is 3.33 eV in the ab plane and 2.63 along c, with a root mean square of 3.12. On their own k-mesh, these sums have 0.23 states per eV and atom at the Fermi level.", "The resistivity times λ is 20.9 × 10⁻¹⁶ Ω m² in the ab plane and 38.5 along c, with a harmonic mean of 24.7.", "The remaining notes are on the crystal's structure and ground state.", "Only some starts reach its moments, and DFT often gives such a metal moments that the real one lacks, so this one's may not be real."]}, "run_times": {"this_property": ["r²SCAN single point with band energies, 5 runs (8 atoms, 1,125 k-points, spin-polarised): from 19 s (bands at 180 k-points) to 25 s (bands at 525 k-points) on 16 vCPUs (Intel Xeon), summing to 1.7 min.", "BoltzTraP2, band interpolation and Boltzmann transport, 3 runs (8 atoms, 12 bands): from 6 s (87 irreducible k-points) to 7 s (525 irreducible k-points) on 4 vCPUs (Intel Xeon), summing to 19 s.", "Together these used 29 vCPU-minutes."]}}